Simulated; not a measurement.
{"formula": "NbMnPd6", "space_group": "P4/mmm", "property": "magnetic moments under pressure", "method": {"name": "r²SCAN, from cells of slightly less and more volume with the shape and atoms relaxed, at 0 K", "program": "dft", "known_error": "In our tests of r²SCAN on three strongly magnetic metals, the net moment's fall with pressure was within 12% of the measured one in two of them, but three times too small in YFe₂, and in 29 crystals whose d ln m/d ln V was 1 or more, another meta-GGA found no magnetic order in half, and typically differed by a factor of two in the rest."}, "notes": ["The remaining notes are on the crystal's structure and ground state.", "r²SCAN can give a metal moments that are too large, or that the real one lacks, and can choose the wrong order."], "caution": "The crystal's structure or ground state is in some doubt; see the notes after the results.", "structure": {"cell": {"a": 3.927, "c": 7.829}, "sites": [["Nb", "1a", 0, 0, 0], ["Mn", "1b", 0, 0, 0.5], ["Pd", "1c", 0.5, 0.5, 0], ["Pd", "1d", 0.5, 0.5, 0.5], ["Pd", "4i", 0, 0.5, 0.2455]], "relaxed_in": "r²SCAN", "starting_structure": "a calculated one from the Alexandria database"}, "values": {"log_moment_slope_with_log_volume": 0.13, "hydrostatic_bulk_modulus_GPa": 183}, "ground_state": {"method": "r²SCAN", "program": "dft", "energy_above_hull_meV_per_atom": 0, "magnetic_order": "ferromagnetic", "kind_of_order_is_decided_in_this_method": false}, "notes_on_the_results": {"notes": ["With 2% less and more volume (steps of 0.02 in ln V), and the shape and atoms relaxed, in the same magnetic order, the pressure changes by +3.86 and −3.46 GPa, which is a bulk modulus of 183 GPa. Each 1% of volume changes a by 0.33% and c by 0.35%.", "The integral of the spin density's size, which is 0.63 μB per atom, changes by −0.27% when squeezed and by +0.26% when stretched, so d ln m/d ln V is 0.13. The net moment changes by −0.009 and +0.011 μB per formula unit.", "The remaining notes are on the crystal's structure and ground state.", "The magnetic order is undecided, since the lowest states are too close to rank with confidence."]}, "run_times": {"this_property": ["r²SCAN relaxation in a fixed cell, 5 runs (8 atoms, 810 k-points, spin-polarised): from 13 s (1 step) to 34 s (3 steps) on 16 vCPUs (Intel Xeon), summing to 1.7 min."]}}